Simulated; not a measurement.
{"material": "amorphous Sc₂O₃", "defect": "interstitial Cl", "method": "These results are calculated by density functional theory, in the hybrid HSE06 unless a key names another functional. The film is modelled by 6 periodic cells, with no surface, which were chosen from 11 for a low energy and a wide gap. First the learned potential PET-MAD-S 1.6 quenched them from the melt at about 300 K/ps, with springs to keep hot anions from pairing. r²SCAN then aged each by keeping whichever of over 100 local disturbances lowered it, and r²SCAN+rVV10 relaxed it to zero stress. Plain r²SCAN then relaxed its atoms once more. Each site is a random hollow of a cell. The film only relaxes about the defect, and isn't melted or annealed with it, so an impurity that was there during growth may be bonded otherwise. The search can move the defect by a bond or more, and to another place at each charge. Our plane-wave PAW DFT code relaxed each charge at fixed volume and spin, first in r²SCAN (500 eV) from distorted starts and from the neighbouring charges' structures, and then in HSE06 (450 eV) from the best of those, at Γ. Spin–orbit coupling and zero-point motion are left out. Charged cells have Kumagai and Oba's correction, and vertical levels that of Gake et al., both in our own code, with the film's dielectric constants from perturbation theory in r²SCAN, at Γ in one to three of its cells.", "known_error": "In our tests, mostly on vacancies, H and main-group guests in oxides and nitrides, a site's thermodynamic level in HSE06 moved by 0.05 eV in VASP at the same structures (root mean square), by 0.2 in a cell four times as large, and by 0.2 with 60% more starts, which moved a mean of six sites by 0.1. Most hardly moved, and a few by 1 eV or more. Those starts moved HSE06's vertical levels by 0.4 eV, and formation energies in both HSE06 and r²SCAN by 0.2, apart from two sites in Si₃N₄. Where we compared them, HSE06's gaps of such cells lay from about 1.5 eV under measured ones (SiO₂ and AlN) to about 1 over (Nb₂O₅), so whether a level near an edge is in a real film's gap isn't settled.", "check_against_measurements": "In HSE06, eleven vertical levels in amorphous oxides were 0.9 eV from measured absorption, photoemission and detrapping energies (root mean square), which misses our bar of 0.6, though an absorption also has the attraction that these leave out. The error in a change was 1.2 eV, against 2.1 for predicting none. HSE06's thermodynamic levels in two silicate glasses failed against redox potentials in melts: under 80% of pairs were in order, and changes were worse than predicting none. A melt compensates each charge and these cells don't, and the errors follow the defect's charge, by about 1 eV for each unit.", "definitions": "A level is the Fermi level at which two relaxed charges are equal in energy, whatever barrier lies between them. A vertical level keeps the atoms of its first charge, and has no attraction between electron and hole. Each method's edges are its own highest filled and lowest empty levels of the same cell with nothing added. They can be tail states, and they and the film's own traps can lie on the miscoordinated atoms that a fast quench leaves. U is the level at which a charge gains an electron less that at which it loses one. It is given only at sites where every carrier is on or beside the defect, so its mean needn't be the difference of the mean levels. A carrier counts as spread if under about half of it lies in a sphere of 15 atoms' volume. So small a cell can't hold a shallow, hydrogen-like state. A state with no unpaired electron is spin-restricted. Each method has its own state of each charge, which is the lowest that it found, except that one with a spread carrier has to be 0.7 eV lower to count, and one with a carrier trapped elsewhere 0.5 eV. Charges that weren't tried can be lower, as the film itself can trap further carriers. A bond is any contact within 0.45 Å of the covalent radii's sum that no third atom bridges at over 80°. Formation energies have the Fermi level at the method's own valence edge, and exchange atoms with Cl₂ molecules. They leave out what the glass itself gained, where undoing the defect shows a gain. An atom's spin or share is that in its Voronoi cell.", "charges_tried": ["+1", "0", "−1"], "site": "3 of 6", "place_angstrom": [4.14, 6.63, 6.01], "the_host_cells_atoms_by_number_of_bonds_in_r2scan": {"O": {"3": 7, "4": 50, "5": 6}, "Sc": {"5": 7, "6": 29, "7": 6}}, "structure_before_relaxing_made_from_the_r2scan_host": {"lattice_angstrom": [[10.972, 0.239, -0.041], [0.236, 10.695, 0.01], [-0.048, 0.009, 10.808]], "positions_angstrom": {"O1": [4.18, 3.76, 8.28], "O2": [5.96, 6.38, 5.42], "O3": [0.23, 6.99, 4.33], "O4": [0.62, 2.57, 6.99], "O5": [9.85, 4.39, 8.11], "O6": [0.27, 7.98, 7.55], "O7": [0.22, 4.17, 4.36], "O8": [7.71, 6.17, 3.17], "O9": [1.71, 3.65, 9.35], "O10": [9.76, 1.34, 1.84], "O11": [8.09, -0.69, 7.94], "O12": [7.61, 0.47, 4.57], "O13": [7.88, 9.4, 2.67], "O14": [1.5, 1.31, 2.19], "O15": [1.94, 10.64, 6.9], "O16": [4.22, 0.92, 4.02], "O17": [9.3, 4.05, 2.15], "O18": [-0.25, 9.26, 2.39], "O19": [7.07, 4.14, 0.46], "O20": [6.58, 1.28, 6.84], "O21": [6.93, 5.18, 7.94], "O22": [2.82, 6.62, 3.83], "O23": [0.93, 1.33, 10.35], "O24": [1.37, 5.54, 7.01], "O25": [4.03, 7.01, 0.28], "O26": [11.72, 9.63, -0.66], "O27": [4.0, 6.42, 8.24], "O28": [6.54, 8.11, 7.61], "O29": [1.69, 6.77, 1.56], "O30": [8.19, 8.28, 5.46], "O31": [10.54, 9.99, 5.22], "O32": [5.22, 7.27, 2.76], "O33": [5.82, 3.65, 5.78], "O34": [2.28, 9.43, 1.46], "O35": [6.67, 1.41, 1.3], "O36": [9.64, 6.09, 6.08], "O37": [5.17, 10.01, 1.73], "O38": [3.79, 4.3, 0.58], "O39": [10.69, 11.37, 8.3], "O40": [10.3, 1.82, 4.45], "O41": [3.21, 4.38, 5.56], "O42": [4.7, 4.45, 3.07], "O43": [3.5, 8.24, 6.4], "O44": [3.96, 1.74, 12.04], "O45": [5.71, 9.26, 9.97], "O46": [1.3, 6.37, 9.72], "O47": [8.92, 2.56, 9.82], "O48": [8.96, 7.36, 8.43], "O49": [3.56, 0.89, 9.41], "O50": [3.49, 1.9, 6.35], "O51": [9.5, 5.49, 10.38], "O52": [1.06, 3.85, 1.47], "O53": [8.34, 4.19, 4.85], "O54": [7.43, 7.45, 0.47], "O55": [6.28, 1.52, 9.4], "O56": [2.64, -1.31, 4.02], "O57": [9.92, 6.72, 1.88], "O58": [9.0, 9.52, 10.46], "O59": [2.86, 8.79, 9.02], "O60": [5.72, 9.3, 4.69], "O61": [5.0, 10.31, 7.2], "O62": [8.97, 2.26, 6.78], "O63": [6.28, 2.6, 3.51], "Sc64": [11.25, 5.75, 11.49], "Sc65": [3.24, 5.11, 9.64], "Sc66": [3.38, 10.79, 2.51], "Sc67": [5.12, 5.11, 7.04], "Sc68": [10.87, 2.71, 8.92], "Sc69": [2.15, 8.03, 10.79], "Sc70": [1.43, 8.18, 3.07], "Sc71": [5.54, 8.17, 0.94], "Sc72": [7.47, 2.34, 5.36], "Sc73": [6.38, 11.13, 3.12], "Sc74": [3.35, -0.17, 5.74], "Sc75": [2.03, 10.66, 8.92], "Sc76": [9.13, 8.59, 1.39], "Sc77": [4.24, 7.82, 4.6], "Sc78": [8.17, 4.42, 9.31], "Sc79": [-0.04, 2.64, 2.84], "Sc80": [10.2, 9.48, 8.8], "Sc81": [10.64, 6.22, 8.31], "Sc82": [-0.76, 7.9, 5.8], "Sc83": [5.21, 0.51, -0.06], "Sc84": [6.48, 4.84, 4.14], "Sc85": [7.56, 8.52, 9.39], "Sc86": [4.33, 2.88, 4.68], "Sc87": [2.22, 7.37, 7.64], "Sc88": [1.61, 5.48, 4.97], "Sc89": [9.98, 3.91, 6.11], "Sc90": [9.64, 5.66, 3.78], "Sc91": [8.02, 1.26, 8.33], "Sc92": [7.74, 6.69, 6.81], "Sc93": [9.41, 0.14, 3.63], "Sc94": [11.11, 11.64, 6.27], "Sc95": [8.35, 2.48, 0.98], "Sc96": [6.69, -0.76, 6.32], "Sc97": [8.23, 5.66, 1.2], "Sc98": [5.38, 3.2, 1.54], "Sc99": [2.4, 3.46, 7.21], "Sc100": [3.68, 5.93, 2.04], "Sc101": [4.72, 8.59, 8.21], "Sc102": [2.25, 2.61, 11.27], "Sc103": [7.01, 8.0, 3.85], "Sc104": [4.85, 1.64, 7.94], "Sc105": [0.61, 10.67, 1.03], "Cl106": [4.14, 6.63, 6.01]}}, "gap_in_hse06_ev": 5.31, "gap_in_r2scan_ev": 3.99, "levels": [{"charges": "+1/0", "above_valence_edge_in_hse06_ev": 1.82, "below_conduction_edge_in_hse06_ev": 3.49, "above_valence_edge_in_r2scan_ev": 0.93}, {"charges": "0/−1", "above_valence_edge_in_hse06_ev": 1.1, "below_conduction_edge_in_hse06_ev": 4.21, "above_valence_edge_in_r2scan_ev": 0.43}, {"charges": "+1/−1", "above_valence_edge_in_hse06_ev": 1.46, "below_conduction_edge_in_hse06_ev": 3.85, "above_valence_edge_in_r2scan_ev": 0.68}], "vertical_levels": [{"from_charge": "+1", "to_charge": "0", "above_valence_edge_in_hse06_ev": 4.77, "below_conduction_edge_in_hse06_ev": 0.54}, {"from_charge": "0", "to_charge": "−1", "above_valence_edge_in_hse06_ev": 2.76, "below_conduction_edge_in_hse06_ev": 2.55}, {"from_charge": "−1", "to_charge": "0", "above_valence_edge_in_hse06_ev": 0.02, "below_conduction_edge_in_hse06_ev": 5.29}], "u_by_charge_in_hse06_ev": {"0": -0.72}, "states_in_hse06": [{"charge": "+1", "unpaired_electrons": 0, "carriers": "on or beside the defect", "lowest_of_the_charges_tried_at_fermi_levels": "below 1.46 eV", "formation_energy_in_hse06_ev": 0.77, "formation_energy_in_r2scan_ev": 1.23, "correction_included_in_hse06_ev": 0.25, "bonds_of_the_added_Cl": "O at 1.70, Sc at 2.50, Sc at 2.60, Sc at 2.62 Å", "new_bonds_between_anions": ["O24–Cl106 at 1.70 Å"], "other_minima": [{"uncorrected_energy_over_this_in_hse06_ev": 0.19, "unpaired_electrons": 0, "carriers": "some trapped elsewhere in the film"}, {"uncorrected_energy_over_this_in_hse06_ev": 0.99, "unpaired_electrons": 2, "carriers": "some trapped elsewhere in the film"}], "unpaired_electrons_tried_in_either_method": [0, 2], "starts": {"HSE06": 3, "r²SCAN": 28}, "largest_force_ev_per_angstrom": 0.023, "relaxed_positions_of_atoms_that_moved_over_0.15_angstrom": {"O1": [3.85, 3.76, 8.06], "O2": [6.05, 6.5, 5.46], "O3": [0.17, 6.89, 4.16], "O7": [-0.13, 4.11, 4.35], "O9": [1.16, 3.9, 9.96], "O10": [9.61, 1.22, 1.84], "O12": [7.62, 0.27, 4.58], "O13": [7.73, 9.3, 2.56], "O14": [1.32, 1.29, 2.2], "O16": [4.23, 0.78, 3.91], "O17": [9.11, 3.88, 2.08], "O19": [7.06, 4.15, 0.28], "O20": [6.64, 1.45, 6.77], "O22": [2.93, 6.46, 3.89], "O24": [1.53, 5.33, 7.41], "O25": [4.12, 7.3, 0.42], "O27": [3.91, 6.46, 8.36], "O29": [1.76, 6.64, 1.65], "O31": [10.69, 9.96, 5.17], "O33": [5.02, 4.11, 5.62], "O35": [6.5, 1.55, 1.34], "O37": [5.08, 10.13, 1.68], "O38": [3.66, 4.45, 0.38], "O39": [10.84, 11.33, 8.28], "O40": [9.96, 1.77, 4.49], "O41": [2.48, 3.52, 4.43], "O42": [4.96, 4.45, 2.72], "O43": [3.64, 8.38, 6.49], "O44": [3.81, 1.85, 11.98], "O45": [5.82, 9.38, 10.02], "O46": [1.24, 6.52, 9.76], "O50": [3.65, 1.81, 6.16], "O52": [1.01, 3.97, 1.9], "O53": [8.2, 4.24, 5.07], "O55": [6.21, 1.69, 9.4], "O61": [5.13, 10.39, 7.21], "O62": [9.09, 2.24, 6.9], "O63": [6.34, 2.52, 3.87], "Sc64": [11.28, 5.66, 11.36], "Sc65": [2.88, 4.97, 9.4], "Sc67": [5.12, 5.28, 7.18], "Sc71": [5.68, 8.33, 1.04], "Sc72": [7.78, 2.17, 5.27], "Sc79": [-0.29, 2.54, 2.91], "Sc82": [-0.63, 7.84, 5.74], "Sc86": [4.33, 2.74, 4.34], "Sc87": [2.29, 7.59, 7.74], "Sc88": [1.49, 5.01, 3.59], "Sc90": [9.51, 5.75, 3.89], "Sc93": [9.38, -0.02, 3.63], "Sc98": [5.26, 3.36, 1.1], "Sc99": [2.48, 3.31, 6.48], "Sc100": [3.86, 6.06, 1.94], "Sc101": [4.8, 8.75, 8.29], "Sc102": [2.03, 2.67, 11.48], "Cl106": [2.2, 5.86, 5.94]}}, {"charge": "0", "unpaired_electrons": 1, "carriers": "on or beside the defect", "formation_energy_in_hse06_ev": 2.59, "formation_energy_in_r2scan_ev": 2.16, "bonds_of_the_added_Cl": "Sc at 2.52, Sc at 2.57, Sc at 2.57, Sc at 2.67, Sc at 2.79 Å", "atoms_with_most_spin": [{"atom": "O24", "spin": 0.66, "from_the_added_atom_angstrom": 2.3, "bonds": "Sc at 2.24, Sc at 2.27, Sc at 2.32, Sc at 2.34 Å"}, {"atom": "Cl106", "spin": 0.22}], "other_minima": [{"uncorrected_energy_over_this_in_hse06_ev": 0.15, "unpaired_electrons": 1}], "unpaired_electrons_tried_in_either_method": [1], "starts": {"HSE06": 2, "r²SCAN": 22}, "largest_force_ev_per_angstrom": 0.044, "relaxed_positions_of_atoms_that_moved_over_0.15_angstrom": {"O1": [3.88, 3.71, 8.07], "O3": [0.27, 6.81, 4.19], "O7": [-0.04, 4.1, 4.45], "O9": [1.19, 3.91, 10.07], "O16": [4.31, 0.77, 3.96], "O22": [2.91, 6.65, 3.53], "O24": [1.54, 5.18, 7.65], "O25": [4.11, 7.32, 0.34], "O27": [4.02, 6.43, 8.4], "O33": [5.56, 3.74, 5.73], "O36": [9.7, 6.08, 6.23], "O38": [3.75, 4.39, 0.42], "O41": [2.51, 3.44, 4.54], "O42": [4.81, 4.51, 2.89], "O43": [3.59, 8.36, 6.46], "O45": [5.8, 9.38, 9.99], "O46": [1.22, 6.52, 9.72], "O50": [3.61, 1.8, 6.21], "O52": [1.19, 4.07, 2.01], "O55": [6.24, 1.68, 9.36], "Sc65": [2.94, 4.96, 9.41], "Sc71": [5.66, 8.33, 1.0], "Sc79": [-0.11, 2.56, 2.97], "Sc82": [-0.63, 7.76, 5.71], "Sc86": [4.35, 2.7, 4.44], "Sc88": [1.61, 5.04, 3.78], "Sc98": [5.36, 3.29, 1.38], "Sc99": [2.37, 3.29, 6.59], "Sc100": [3.84, 6.05, 1.84], "Sc102": [2.14, 2.71, 11.53], "Cl106": [2.88, 5.71, 5.91]}}, {"charge": "−1", "unpaired_electrons": 0, "lowest_of_the_charges_tried_at_fermi_levels": "above 1.46 eV", "formation_energy_in_hse06_ev": 3.69, "formation_energy_in_r2scan_ev": 2.58, "correction_included_in_hse06_ev": -0.09, "bonds_of_the_added_Cl": "Sc at 2.48, Sc at 2.59, Sc at 2.62, Sc at 2.62, Sc at 2.65 Å", "unpaired_electrons_tried_in_either_method": [0], "starts": {"HSE06": 1, "r²SCAN": 16}, "largest_force_ev_per_angstrom": 0.012, "relaxed_positions_of_atoms_that_moved_over_0.15_angstrom": {"O1": [3.88, 3.71, 8.11], "O2": [6.19, 6.4, 5.48], "O3": [0.29, 6.84, 4.22], "O6": [0.38, 7.87, 7.46], "O7": [-0.04, 4.13, 4.45], "O9": [1.12, 3.9, 10.11], "O13": [7.71, 9.32, 2.58], "O22": [2.84, 6.74, 3.45], "O24": [1.52, 5.21, 7.59], "O25": [4.11, 7.37, 0.37], "O27": [4.02, 6.42, 8.41], "O29": [1.61, 6.83, 1.42], "O33": [5.63, 3.71, 5.78], "O37": [5.1, 10.14, 1.69], "O38": [3.7, 4.41, 0.41], "O41": [2.45, 3.43, 4.57], "O42": [4.78, 4.54, 2.9], "O43": [3.59, 8.38, 6.4], "O45": [5.82, 9.37, 10.0], "O46": [1.22, 6.51, 9.75], "O50": [3.59, 1.85, 6.24], "O52": [1.22, 4.13, 2.05], "O55": [6.23, 1.69, 9.36], "Sc65": [2.82, 4.98, 9.37], "Sc67": [5.2, 5.11, 7.26], "Sc71": [5.69, 8.34, 1.04], "Sc79": [-0.11, 2.6, 2.98], "Sc82": [-0.63, 7.79, 5.73], "Sc86": [4.32, 2.72, 4.5], "Sc87": [2.33, 7.28, 7.53], "Sc88": [1.63, 5.08, 3.84], "Sc98": [5.34, 3.3, 1.41], "Sc99": [2.33, 3.43, 6.63], "Sc100": [3.8, 6.07, 1.81], "Sc102": [2.13, 2.75, 11.53], "Cl106": [3.36, 5.69, 5.71]}}]}